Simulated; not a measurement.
{"formula": "SrLaGa3O7", "space_group": "Cmm2", "property": "Seebeck coefficient against doping and temperature", "of": {"carriers": "holes"}, "method": {"name": "Boltzmann equation at a constant relaxation time, on HSE06's bands with spin–orbit coupling, as our own script fitted them to its levels and r²SCAN's", "program": "The DFT code and BoltzTraP2 26.3.1", "known_error": "In our only tests with gaps over 1 eV in r²SCAN, on three oxides and TiCoSb, whose gaps reach 2.2 eV, it fell short of all 14 measured coefficients, typically by a third. Our checks add no k-points between the lines that a note describes, so a value can occasionally be off by several times what they show, above all where many bands cross near an edge, as in a supercell."}, "notes": ["Each mass is that of one parabolic band with as many holes and the same conductivity or Seebeck coefficient.", "The values without an axis are for grains of all orientations side by side.", "While one sign of carrier conducts, the coefficient depends on how the relaxation time changes with energy, and not on its length. The second set of values has scattering in proportion to the density of states, which in doped crystals missed measurements by more, nearly always falling short, and sometimes had the wrong sign.", "Doping only moves the Fermi level in the static crystal's bands, which is crude at 10²¹ per cm³. Phonon drag and polarons are left out, and whether the crystal can be so doped or so heated isn't calculated.", "The remaining notes are on the crystal's structure and ground state.", "The gap in r²SCAN is typically 20 to 30% too narrow, by our tests."], "caution": "Some of these results are doubtful; see the notes after them.", "values": {"net_doping_per_cm3": [1e+18, 1e+19, 1e+20, 1e+21], "seebeck_coefficient_microvolt_per_K": {"300 K": [608, 411, 225, 95], "600 K": [731, 533, 338, 158], "900 K": [793, 595, 397, 206]}, "seebeck_coefficient_with_scattering_by_density_of_states_microvolt_per_K": {"300 K": [527, 330, 142, 3], "600 K": [643, 445, 249, 69], "900 K": [712, 514, 317, 126]}, "seebeck_coefficient_by_axis_microvolt_per_K": {"a": {"300 K": [596, 399, 213, 87], "600 K": [718, 520, 325, 146], "900 K": [779, 581, 383, 192]}, "b": {"300 K": [653, 456, 273, 130], "600 K": [776, 578, 382, 196], "900 K": [826, 627, 429, 235]}, "c": {"300 K": [615, 417, 228, 72], "600 K": [715, 517, 320, 135], "900 K": [788, 590, 392, 205]}}, "conductivity_over_relaxation_time_1e18_per_ohm_m_s": {"300 K": [0.013, 0.12, 1.1, 7.3], "600 K": [0.0063, 0.063, 0.61, 4.8], "900 K": [0.0038, 0.038, 0.38, 3.3]}, "conductivity_over_relaxation_time_by_axis_1e18_per_ohm_m_s": {"a": {"300 K": [0.027, 0.26, 2.4, 13], "600 K": [0.012, 0.12, 1.2, 8.6], "900 K": [0.0069, 0.069, 0.67, 5.7]}, "b": {"300 K": [0.0059, 0.059, 0.58, 5.4], "600 K": [0.0044, 0.043, 0.43, 3.9], "900 K": [0.0032, 0.032, 0.32, 2.9]}, "c": {"300 K": [0.0054, 0.054, 0.51, 3.2], "600 K": [0.0026, 0.026, 0.25, 1.8], "900 K": [0.0015, 0.015, 0.14, 1.2]}}, "fermi_level_below_the_valence_band_top_eV": {"300 K": [-0.12, -0.06, 0.01, 0.1], "600 K": [-0.32, -0.2, -0.08, 0.05], "900 K": [-0.56, -0.38, -0.2, -0.01]}, "conductivity_mass_in_electron_masses": {"300 K": [2.2, 2.3, 2.5, 3.8], "600 K": [4.5, 4.5, 4.6, 5.9], "900 K": [7.3, 7.3, 7.5, 8.6]}, "seebeck_mass_in_electron_masses": {"300 K": [2.4, 2.4, 2.6, 3.4], "600 K": [3.2, 3.2, 3.2, 3.3], "900 K": [3.4, 3.4, 3.4, 3.4]}, "highest_power_factor_over_relaxation_time_1e10_W_per_m_K2_s": {"300 K": 7.2, "600 K": 12, "900 K": 14}, "doping_at_that_power_factor_per_cm3": {"300 K": 5e+20, "600 K": 7e+20, "900 K": 1e+21}, "seebeck_coefficient_at_that_power_factor_microvolt_per_K": {"300 K": 127, "600 K": 180, "900 K": 206}, "gap_of_these_bands_eV": 5.04}, "structure": {"cell": {"a": 11.395, "b": 11.372, "c": 5.336}, "sites": [["Sr", "4e", 0, 0.1616, 0], ["La", "4d", 0.3364, 0, 0.0173], ["Ga", "4c", 0.25, 0.25, 0.51], ["Ga", "4d", 0.144, 0, 0.4751], ["Ga", "4e", 0, 0.3565, 0.5426], ["O", "2a", 0, 0, 0.3273], ["O", "2b", 0, 0.5, 0.7067], ["O", "4d", 0.1485, 0, 0.8119], ["O", "4e", 0, 0.3683, 0.205], ["O", "8f", 0.1264, 0.2918, 0.7114], ["O", "8f", 0.2158, 0.1241, 0.305]], "relaxed_in": "r²SCAN", "starting_structure": "a calculated one from the Alexandria database"}, "ground_state": {"method": "r²SCAN", "program": "dft", "energy_above_hull_meV_per_atom": 0, "magnetic_order": "none"}, "notes_on_the_results": {"notes": ["The bands are r²SCAN's, corrected by a fit to HSE06's own levels at 36 k-points. Near the edges the fit misses a point that is left out of it by about 5 meV, on average.", "The bands have a gap of 5.04 eV, against a gap of 3.98 eV in r²SCAN with spin–orbit coupling. HSE06 places f bands only roughly, so these results would be unreliable if the narrow f bands of La lay near a band edge, which this calculation doesn't tell.", "Within 0.3 eV of their top, the valence bands have maxima at Γ (one valley), at Γ (one valley, 0.08 eV lower), at a point near k = (0.79, 0, 0.07) (2 valleys, 0.21 eV lower) and at the zone-boundary point k = (1, 0, 0) (one valley, in one spin–orbit branch, 0.24 eV lower). Here k is in the reciprocal axes of the conventional cell. Valleys with a barrier of under 15 meV between them count as one. Where the coupling parts the spins, a valley that is named for a point may lie beside it. Where two bands cross, the interpolation can make the crossing look like a valley.", "The sums count the calculated bands' states within 1.2 eV of the band edges, with BoltzTraP2's limit on the Fermi function's argument (fd._FD_XMAX) set to 60. For the second set, our script finds the mean squared velocity at each energy in bins of 0.005 meV, on up to eight randomly shifted k-meshes.", "BoltzTraP2 interpolated the bands from 401 k-points that symmetry leaves distinct, and misses further points near the edges by about 1 meV. The crystal's lattice planes lie up to 8.0 Å apart, so each k-point near a band edge was put on a line of 16 across the zone, at right angles to those planes. As a check, the sums were repeated with lines of half as many, with other random shifts. That changes the given tables of Seebeck coefficients and conductivities by 2% or less, with a coefficient's size taken as at least 86 μV/K and at most 500.", "The highest power factor is sought among the dopings of 10¹⁷ to 10²¹ per cm³ that give the coefficient the carriers' own sign, and leave the Fermi level within 0.5 eV of the gap. At 900 K it is still rising at one of those limits."]}, "run_times": {"this_property": ["r²SCAN+SOC single point with band energies, 5 runs (24 atoms, 24 k-points): from 15 s (bands at 7 k-points) to 49 s (bands at 59 k-points) on 16 vCPUs, summing to 2.9 min.", "Gaussian-process model of a hybrid's correction to the bands, 3 runs: 1 to 2 s each on 4 vCPUs (Intel Xeon), summing to 5 s.", "HSE06+SOC single point with band energies, 4 runs (24 atoms, 12 k-points, light settings): from 70 s (bands at 6 k-points) to 4.4 min (bands at 9 k-points) on 32 vCPUs, summing to 8.6 min.", "r²SCAN+SOC single point with band energies, 5 runs (24 atoms, 24 k-points): from 2.7 min to 3.8 min (both of those: bands at 62 k-points) on 16 vCPUs (Intel Xeon), summing to 16 min.", "BoltzTraP2, band interpolation and Boltzmann transport, 2 runs (24 atoms, 40 bands): 48 s (263 irreducible k-points) and 53 s (401 irreducible k-points) on 4 vCPUs (AMD EPYC).", "BoltzTraP2, band interpolation and search for valleys (24 atoms, 40 bands, 98 irreducible k-points): 3 s on 4 vCPUs (AMD EPYC).", "Together these used 9.7 vCPU-hours."]}}